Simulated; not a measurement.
{"formula": "Sr4NpN5", "space_group": "I4", "property": "spin–orbit splittings at the band edges", "method": {"name": "r²SCAN with spin–orbit coupling", "program": "dft", "known_error": "In our tests on 11 semiconductors with no atom heavier than tellurium, r²SCAN's split-off energies were typically 5% under the measured ones (in Carrier and Wei, arXiv:cond-mat/0403409), while its gaps are usually too narrow, and its spin splittings have had only one test against measurement (Sakano et al., arXiv:1205.3005)."}, "notes": ["The bands, and so the gap, were made self-consistent with spin–orbit coupling, with no atom moved.", "Coordinates of k are in the reciprocal axes of the conventional cell.", "The remaining notes are on the crystal's structure and ground state.", "With spin–orbit coupling a gap in r²SCAN is usually too narrow, so it needn't be nearer the real one than the gap without."], "caution": "Some of these results are doubtful; see the notes after them.", "values": {"r²SCAN_gap_without_the_coupling_eV": 0.92, "r²SCAN_gap_with_the_coupling_eV": 0.68, "valence_top_at": "near k = (0.5, 0.48, 0)", "conduction_bottom_at": "near k = (0, 0, 0.54)", "valence_spin_splitting_meV": 2, "valence_spin_splitting_coefficient_α_eV_Å": 0.07, "conduction_spin_splitting_meV": 12}, "structure": {"cell": {"a": 8.142, "c": 5.252}, "sites": [["Sr", "8c", 0.1036, 0.2948, 0], ["Np", "2a", 0, 0, 0.4877], ["N", "2a", 0, 0, 0.0678], ["N", "8c", 0.0772, 0.2429, 0.5017]], "relaxed_in": "r²SCAN", "starting_structure": "a calculated one from the Alexandria database"}, "ground_state": {"method": "r²SCAN", "program": "dft", "energy_above_hull_meV_per_atom": 0, "magnetic_order": "none"}, "notes_on_the_results": {"notes": ["r²SCAN's gap with the coupling, 0.68 eV, is well under HSE06's with spin–orbit coupling, 1.95, which can make the spin splittings many times too large.", "Without the coupling, neither edge is a threefold level that lies clear of the other bands, so no split-off energy is given.", "Spins at the valence edge: the band's two branches lie 1.7 meV apart. The edge lies 0.016 Å⁻¹ from the zone-boundary point k = (0.5, 0.5, 0), where time reversal makes them meet, and under 1 meV higher than the band there. Near that point they part by 2αk, with a linear coefficient α of 0.07 eV Å roughly along [3 −1 0], 0.06 along [0 0 1], and 0.05 at right angles to both. The spins point towards the point or away from it, in a radial pattern, one way where k lies roughly along [1 −3 0] and the other way where it lies across that. Their component along any one axis makes up at most 48% of their squared length, with each direction of k weighted by its splitting squared. The points that are equivalent to it, or nearly, have other axes, and over them all the share is 36%. Rashba's pattern makes up 4% of the spins' squared length, with the same weights.", "Spins at the conduction edge: the band's two branches lie 12 meV apart, with their spins along [0 0 1]. The edge is a valley away from the k-points at which time reversal makes them meet, so it has no linear coefficient. Of such points the band comes nearest to the edge at the zone-boundary point k = (0.5, 0, 0.5), 19 meV higher, near which its branches part by 2αk, with α of 0.07 eV Å roughly along [1 0 −2], under 0.05 roughly along [1 −2 1], and next to nothing at right angles to both.", "The remaining notes are on the crystal's structure and ground state.", "At its size, the gap in r²SCAN is typically 20 to 40% too narrow, by our tests, and can be under half the real one."]}, "run_times": {"this_property": ["r²SCAN+SOC single point with band energies (10 atoms, 96 k-points, with a search for the band edges over many further k-points): 73 s on 16 vCPUs (Intel Xeon)."]}}